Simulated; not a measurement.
{"formula": "PdAuZnGa", "space_group": "F-43m", "property": "plasma frequency and Fermi velocity", "method": {"name": "r²SCAN", "program": "The DFT code and BoltzTraP2 26.3.1", "known_error": "In our tests on 28 metals, its plasma frequencies missed the measured ones by 13% in the median and were mostly too high, most of all in the magnets Fe and FeSn, at 1.7 and 2.6 times the measured."}, "notes": ["BoltzTraP2 interpolated the bands from 120 irreducible k-points. The sums over the Fermi surface are at 300 K, without spin–orbit coupling. The plasma frequency is Drude's, unscreened. All electrons are taken to have one mean free path λ, which isn't calculated. Correlations that make electrons heavier are left out."], "values": {"plasma_frequency_eV": 8.42, "rms_fermi_velocity_1e5_m_per_s": 12.0, "resistivity_times_mean_free_path_1e-16_ohm_m2": 8.37}, "structure": {"cell": {"a": 6.222}, "sites": [["Pd", "4a", 0, 0, 0], ["Au", "4b", 0.5, 0.5, 0.5], ["Zn", "4c", 0.25, 0.25, 0.25], ["Ga", "4d", 0.75, 0.75, 0.75]], "relaxed_in": "r²SCAN", "starting_structure": "a calculated one from the Alexandria database"}, "ground_state": {"method": "r²SCAN", "program": "dft", "energy_above_hull_meV_per_atom": 87, "magnetic_order": "none"}, "notes_on_the_results": {"notes": ["On their own k-mesh, these sums have 0.28 states per eV and atom at the Fermi level."]}, "run_times": {"this_property": ["r²SCAN single point with band energies, 3 runs (4 atoms, 9×9×9 k-mesh): from 8 s (bands at 56 k-points) to 18 s (bands at 320 k-points) on 4 vCPUs (AMD EPYC), summing to 38 s.", "BoltzTraP2, band interpolation and Boltzmann transport, 2 runs (4 atoms, 3 bands): 7 s (120 irreducible k-points) and 8 s (56 irreducible k-points) on 4 vCPUs (Intel Xeon).", "Together these used 3.5 vCPU-minutes."]}}